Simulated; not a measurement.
{"formula": "Fr3LaNb2O8", "space_group": "P-3m1", "property": "electric field gradients and quadrupole couplings", "method": {"name": "r²SCAN", "program": "dft", "known_error": "In our tests on 74 crystals, 83 quadrupole couplings of various elements lay typically 10% from the measured ones, and within 25% four times in five, though small ones can be far off."}, "notes": ["The gradients are for atoms at rest. Vzz is the tensor's principal value of largest size. A coupling is the size of eQVzz/h, for the isotope's tabulated quadrupole moment Q (Stone, IAEA, INDC(NDS)-0833, 2021). A site's number counts its element's sites in the structure's order.", "We haven't compared a gradient at Fr1 and Fr2 with measurement, so the known error doesn't cover it.", "The values leave out spin–orbit coupling.", "The remaining notes are on the crystal's structure and ground state.", "Nearly all the compounds of Fr from which the hull is built are copies of like elements' compounds, so a missing competing phase is likelier than usual.", "In a wide-gap oxide of Ti, V, Nb, Ta, Mo or W, the gap in r²SCAN is typically 0 to 15% below the measured edge of absorption, by our tests."], "structure": {"cell": {"a": 6.509, "c": 8.586}, "sites": [["Fr", "1a", 0, 0, 0], ["Fr", "2d", "1/3", "2/3", 0.2817], ["La", "1b", 0, 0, 0.5], ["Nb", "2d", "1/3", "2/3", 0.7338], ["O", "2d", "1/3", "2/3", 0.9428], ["O", "6i", 0.1758, 0.8242, 0.6636]], "relaxed_in": "r²SCAN", "starting_structure": "a guess, made by putting other elements into another crystal's structure, with its cell estimated from like compounds, by learned potentials and a fit to DFT's volumes"}, "values": {"sites": {"Fr1": {"Vzz_1e21_V_per_m2": -8.33, "asymmetry": 0.0}, "Fr2": {"Vzz_1e21_V_per_m2": 0.76, "asymmetry": 0.0}, "La": {"Vzz_1e21_V_per_m2": -0.132, "asymmetry": 0.0, "isotope": "139La", "quadrupole_coupling_size_MHz": 0.655, "highest_NQR_line_MHz": 0.14}, "Nb": {"Vzz_1e21_V_per_m2": 0.3, "asymmetry": 0.0, "Vzz_axis": "along c (towards a neighbouring O)", "isotope": "93Nb", "quadrupole_coupling_size_MHz": 2.31, "highest_NQR_line_MHz": 0.385}, "O1": {"Vzz_1e21_V_per_m2": -1.27, "asymmetry": 0.0, "isotope": "17O", "quadrupole_coupling_size_MHz": 0.787, "highest_NQR_line_MHz": 0.236}, "O2": {"Vzz_1e21_V_per_m2": -0.54, "asymmetry": 0.01, "isotope": "17O", "quadrupole_coupling_size_MHz": 0.336, "highest_NQR_line_MHz": 0.101}}}, "ground_state": {"method": "r²SCAN", "program": "dft", "energy_above_hull_meV_per_atom": 6, "magnetic_order": "none"}, "notes_on_the_results": {"notes": ["By Löwdin's projections, Nb's d orbitals hold 3.29 electrons, and dxy + dx²−y² − (dxz + dyz)/2 − dz² is −0.09, with z along the axis of Vzz. These counts move charge from anions to cations, so they compare only between sites with like neighbours, and to about 0.03 electron. A positive imbalance makes Vzz more positive, but uneven p orbitals, which aren't counted, often outweigh it."]}, "run_times": {"this_property": ["r²SCAN single point with electric field gradients (14 atoms, 144 k-points): 23 s on 4 vCPUs (Intel Xeon).", "r²SCAN single point (14 atoms, 144 k-points): 35 s on 4 vCPUs (Intel Xeon).", "Together these used 3.9 vCPU-minutes."]}}